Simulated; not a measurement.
{"material": "amorphous Ti₀.₇Nb₀.₃O₁.₅₆N₀.₃₉ on GaN", "family": "amorphous insulators on GaN and silicon carbide", "design": {"channel": "GaN", "host": "Ti", "guest": "Nb", "share": 0.3, "nitrogen": 0.2}, "what": "one cell of amorphous Ti₀.₇Nb₀.₃O₁.₅₆N₀.₃₉", "formula": "Nb11Ti26N15O57", "method": "Quenched from the melt with the learned potential PET-MAD, which also gave the vibrations, and relaxed with its cell in r²SCAN (our DFT code). The gap with vibrations is from one snapshot, so its difference from the gap at rest is noisy. A gap is at Γ. It passes over one filled level for every 20 anions, and up to as many empty ones that are spread over fewer than ten atoms. The optical permittivity is from r²SCAN in VASP.", "check_against_measurements": {"summary": "Barriers for holes were compared with 18 photoemission values from three groups, mostly of simple oxides on GaN. A change of insulator within one group's values was 0.63 eV off, against 1.03 eV for predicting no change, but among the metal oxides alone it was hardly better than predicting no change. Barriers for electrons failed the same check (1.6 eV off, no better than no change), and oxynitrides, the interface's own dipole and the other properties are unchecked.", "properties": {"barrier for holes": {"bar": "missed, with an error in a change of 0.63 eV, where 0.5 was allowed and predicting no change gives 1.03", "least_change_taken_as_resolved": "0.65 eV"}}, "failed": {"barrier for electrons": "an error in a change of 1.63 eV, against a bar of 0.50 and 1.60 for predicting no change"}}, "known_limit": "Against 12 measured cases on GaN and SiC, ten of this method's conduction edges were within about 0.8 eV, as often high as low. MgO's was about 3 eV too low, and that of an oxide of Al and Ti 1.5 eV too high. So a change in the barrier for electrons between insulators was no better than predicting none.", "caveats": ["By our own rule, a cell is partly crystallised if its cations' strongest Bragg peak is over half a perfect crystal's. Glassy ones have 0.15 to 0.4 of it, and some lie between.", "The hybrid's gaps of these glasses can miss those of real films by about 2 eV either way. Silica's is 9.9 eV against a measured 8.9 (Afanas'ev and Stesmans, 2000), and MgO's barriers on GaN are 2.3 eV for holes and 0.1 for electrons, against a measured 1.2 and 2.8 (Supardan and colleagues, 2019)."], "quench_ps": 14.4, "partly_crystallised": false, "density_g_cm3": 3.815, "optical_permittivity_zz": 5.782, "gap_ev": {"r2scan": 2.658, "hse06": 3.556, "dielectric_dependent_pbe0": 3.689, "dielectric_dependent_pbe0_with_vibrations": 3.631}, "cations": {"Nb": {"anions_around": 5.636, "median_bond_angstrom": 1.981}, "Ti": {"anions_around": 5.538, "median_bond_angstrom": 1.957}}, "largest_force_left_ev_angstrom": 0.041, "structure_from_learned_potential": {"lattice_angstrom": [[11.358, 0.0, 0.0], [0.0, 11.358, 0.0], [0.0, 0.0, 11.358]], "sites_fractional": [["Nb", 0.48, 0.3665, 0.4718], ["O", 0.6441, 0.5171, 0.9534], ["O", 0.6547, 0.973, 0.5399], ["Ti", 0.879, 0.781, 0.896], ["Ti", 0.1725, 0.353, 0.8667], ["O", 0.2561, 0.2063, 0.8073], ["N", 0.9822, 0.4519, 0.6114], ["Ti", 0.9633, 0.4098, 0.0415], ["O", 0.8496, 0.8776, 0.7744], ["O", 0.7867, 0.0879, 0.4101], ["O", 0.4176, 0.6031, 0.0281], ["O", 0.2998, 0.0432, 0.6602], ["N", 0.1212, 0.2346, 0.5458], ["Ti", 0.7786, 0.0936, 0.5669], ["N", 0.4031, 0.463, 0.3582], ["Ti", 0.8611, 0.7291, 0.4195], ["O", 0.5037, 0.8983, 0.3461], ["Ti", 0.591, 0.8094, 0.5606], ["O", 0.3361, 0.427, 0.8699], ["O", 0.0685, 0.5214, 0.1311], ["N", 0.705, 0.795, 0.4283], ["O", 0.9632, 0.7477, 0.0626], ["N", 0.1915, 0.6673, 0.9507], ["Ti", 0.1252, 0.4232, 0.5449], ["Ti", 0.5228, 0.1327, 0.9223], ["O", 0.2902, 0.9765, 0.2066], ["Nb", 0.2904, 0.9122, 0.5495], ["O", 0.645, 0.7267, 0.6822], ["N", 0.3635, 0.2365, 0.4951], ["O", 0.8486, 0.4091, 0.3881], ["N", 0.2862, 0.8729, 0.8813], ["O", 0.2282, 0.0342, 0.4369], ["Ti", 0.6138, 0.6918, 0.3158], ["Ti", 0.9321, 0.3924, 0.7833], ["Ti", 0.9828, 0.8848, 0.6771], ["Nb", 0.0126, 0.1664, 0.6533], ["Nb", 0.6302, 0.3354, 0.7092], ["O", 0.445, 0.8481, 0.0918], ["O", 0.8058, 0.6508, 0.8532], ["O", 0.6394, 0.4026, 0.5443], ["O", 0.7732, 0.8455, 0.0125], ["Nb", 0.7082, 0.3671, 0.0133], ["O", 0.7117, 0.3219, 0.1889], ["O", 0.9946, 0.3188, 0.1686], ["Ti", 0.8278, 0.4518, 0.5454], ["Nb", 0.2231, 0.1992, 0.4157], ["O", 0.429, 0.1726, 0.1854], ["O", 0.0308, 0.7754, 0.8146], ["O", 0.503, 0.4001, 0.0895], ["Nb", 0.2224, 0.0387, 0.8673], ["Nb", 0.3762, 0.8369, 0.2707], ["O", 0.1605, 0.0624, 0.0114], ["Ti", 0.4771, 0.472, 0.9465], ["O", 0.5205, 0.5298, 0.7798], ["N", 0.0336, 0.2653, 0.7893], ["Ti", 0.6977, 0.9587, 0.3681], ["O", 0.6414, 0.0458, 0.2357], ["O", 0.0366, 0.4688, 0.8812], ["O", 0.1503, 0.3728, 0.3723], ["O", 0.4608, 0.3354, 0.6621], ["Ti", 0.2865, 0.1069, 0.1279], ["Ti", 0.3616, 0.1907, 0.6808], ["O", 0.4157, 0.5194, 0.5613], ["O", 0.572, 0.7477, 0.9107], ["N", 0.8036, 0.6516, 0.2739], ["O", 0.6261, 0.2007, 0.0401], ["O", 0.8741, 0.2404, 0.5979], ["Ti", 0.1454, 0.3694, 0.2073], ["Ti", 0.3719, 0.6164, 0.4298], ["N", 0.9207, 0.0208, 0.6071], ["O", 0.2064, 0.2078, 0.2345], ["O", 0.7692, 0.4339, 0.7183], ["O", 0.3741, 0.1027, 0.9763], ["O", 0.0882, 0.0197, 0.7685], ["Ti", 0.4257, 0.5089, 0.1962], ["O", 0.6491, 0.7879, 0.1791], ["Nb", 0.1983, 0.7538, 0.8019], ["Nb", 0.7745, 0.4769, 0.2566], ["O", 0.3055, 0.6461, 0.7329], ["Ti", 0.8228, 0.783, 0.1676], ["N", 0.8442, 0.3344, 0.9283], ["Ti", 0.6452, 0.6396, 0.8192], ["O", 0.6131, 0.5264, 0.2729], ["O", 0.6779, 0.1895, 0.6744], ["N", 0.827, 0.4831, 0.0972], ["O", 0.8439, 0.8857, 0.2844], ["Ti", 0.601, 0.8546, 0.0234], ["O", 0.026, 0.7101, 0.3468], ["O", 0.1589, 0.3242, 0.015], ["Ti", 0.1218, 0.7241, 0.4696], ["O", 0.8151, 0.6042, 0.5123], ["O", 0.2212, 0.4157, 0.6779], ["O", 0.1933, 0.5793, 0.491], ["N", 0.1687, 0.8305, 0.6259], ["O", 0.5895, 0.9921, 0.9441], ["O", 0.238, 0.7528, 0.1503], ["N", 0.4343, 0.6711, 0.2653], ["Nb", 0.5867, 0.1956, 0.212], ["O", 0.9672, 0.7819, 0.5475], ["O", 0.4363, 0.8549, 0.5975], ["Ti", 0.3634, 0.5003, 0.7124], ["O", 0.578, 0.3188, 0.873], ["O", 0.2799, 0.4593, 0.1714], ["N", 0.2763, 0.7871, 0.4095], ["Ti", 0.1043, 0.6705, 0.0908], ["O", 0.4797, 0.13, 0.7658], ["O", 0.5243, 0.6821, 0.466], ["Ti", 0.3328, 0.7453, 0.018], ["O", 0.567, 0.2699, 0.3626]]}, "structure_after_r2scan": {"lattice_angstrom": [[11.269, -0.009, 0.099], [-0.009, 11.424, 0.248], [0.099, 0.248, 11.465]], "sites_fractional": [["Nb", 0.4814, 0.3715, 0.4791], ["O", 0.6373, 0.5202, 0.949], ["O", 0.6708, 0.9721, 0.5216], ["Ti", 0.873, 0.7743, 0.8886], ["Ti", 0.1773, 0.3477, 0.8778], ["O", 0.2534, 0.2053, 0.8107], ["N", 0.985, 0.4451, 0.6122], ["Ti", 0.9575, 0.4185, 0.0475], ["O", 0.8427, 0.8707, 0.7668], ["O", 0.8209, 0.0827, 0.3978], ["O", 0.413, 0.6116, 0.0299], ["O", 0.3103, 0.0445, 0.6644], ["N", 0.1361, 0.2291, 0.56], ["Ti", 0.7929, 0.0876, 0.5547], ["N", 0.3977, 0.4675, 0.3663], ["Ti", 0.8588, 0.7043, 0.4304], ["O", 0.5072, 0.8811, 0.3304], ["Ti", 0.5973, 0.8127, 0.5459], ["O", 0.3313, 0.4285, 0.8742], ["O", 0.0708, 0.5207, 0.1329], ["N", 0.7162, 0.7949, 0.4168], ["O", 0.96, 0.7434, 0.0561], ["N", 0.1906, 0.6688, 0.9512], ["Ti", 0.129, 0.4214, 0.5485], ["Ti", 0.5255, 0.1416, 0.9293], ["O", 0.2884, 0.9826, 0.2068], ["Nb", 0.2911, 0.9208, 0.5504], ["O", 0.6433, 0.7295, 0.6721], ["N", 0.3689, 0.2386, 0.5], ["O", 0.8435, 0.402, 0.3856], ["N", 0.2891, 0.8723, 0.8766], ["O", 0.2342, 0.0385, 0.437], ["Ti", 0.6102, 0.7001, 0.3104], ["Ti", 0.9333, 0.3888, 0.7933], ["Ti", 0.9803, 0.8743, 0.6713], ["Nb", 0.0153, 0.166, 0.6596], ["Nb", 0.6282, 0.3006, 0.7094], ["O", 0.4422, 0.8509, 0.0867], ["O", 0.801, 0.6452, 0.8443], ["O", 0.6447, 0.382, 0.5482], ["O", 0.7708, 0.8417, 0.0006], ["Nb", 0.703, 0.3741, 0.0165], ["O", 0.704, 0.331, 0.1898], ["O", 0.9913, 0.3222, 0.1709], ["Ti", 0.8297, 0.4238, 0.5453], ["Nb", 0.2279, 0.2043, 0.4202], ["O", 0.4204, 0.1816, 0.1901], ["O", 0.0285, 0.7751, 0.8139], ["O", 0.4985, 0.4065, 0.0916], ["Nb", 0.2228, 0.0379, 0.8722], ["Nb", 0.3696, 0.8375, 0.2677], ["O", 0.1598, 0.0552, 0.0159], ["Ti", 0.4671, 0.4859, 0.953], ["O", 0.5074, 0.5443, 0.7876], ["N", 0.0242, 0.2596, 0.7954], ["Ti", 0.7274, 0.9658, 0.3532], ["O", 0.6363, 0.0593, 0.2532], ["O", 0.0443, 0.4603, 0.889], ["O", 0.147, 0.3694, 0.3783], ["O", 0.4607, 0.34, 0.6651], ["Ti", 0.2785, 0.1154, 0.1285], ["Ti", 0.356, 0.1976, 0.6803], ["O", 0.4225, 0.5238, 0.5643], ["O", 0.5663, 0.7569, 0.9003], ["N", 0.8056, 0.6514, 0.2741], ["O", 0.6211, 0.206, 0.0493], ["O", 0.8817, 0.2341, 0.5783], ["Ti", 0.1433, 0.3687, 0.2117], ["Ti", 0.3703, 0.619, 0.4324], ["N", 0.9333, 0.0201, 0.6078], ["O", 0.2001, 0.2084, 0.2443], ["O", 0.7739, 0.3939, 0.7172], ["O", 0.3748, 0.1086, 0.9816], ["O", 0.0921, 0.0251, 0.7755], ["Ti", 0.4254, 0.5115, 0.2054], ["O", 0.6469, 0.7815, 0.1658], ["Nb", 0.1977, 0.7554, 0.8014], ["Nb", 0.7693, 0.4833, 0.2586], ["O", 0.2928, 0.644, 0.727], ["Ti", 0.8221, 0.7831, 0.1563], ["N", 0.8448, 0.3399, 0.9408], ["Ti", 0.638, 0.647, 0.8142], ["O", 0.6062, 0.5338, 0.2724], ["O", 0.6887, 0.161, 0.6707], ["N", 0.8216, 0.4935, 0.0975], ["O", 0.8432, 0.9019, 0.2448], ["Ti", 0.5987, 0.8553, 0.0143], ["O", 0.0225, 0.7081, 0.3599], ["O", 0.1748, 0.3071, 0.0237], ["Ti", 0.1226, 0.7258, 0.4763], ["O", 0.8058, 0.5811, 0.5185], ["O", 0.226, 0.4093, 0.6792], ["O", 0.1948, 0.581, 0.4956], ["N", 0.1643, 0.8356, 0.6257], ["O", 0.5939, 0.0007, 0.9457], ["O", 0.2301, 0.7594, 0.1465], ["N", 0.4236, 0.6713, 0.2651], ["Nb", 0.578, 0.2065, 0.2188], ["O", 0.9581, 0.7713, 0.5545], ["O", 0.442, 0.8648, 0.5807], ["Ti", 0.3617, 0.5023, 0.7133], ["O", 0.5922, 0.3148, 0.8734], ["O", 0.2795, 0.4568, 0.1783], ["N", 0.2745, 0.7915, 0.4138], ["Ti", 0.1031, 0.6714, 0.0897], ["O", 0.4849, 0.1528, 0.7705], ["O", 0.526, 0.686, 0.4605], ["Ti", 0.3292, 0.7562, 0.0157], ["O", 0.5624, 0.2825, 0.363]]}, "run_times": ["r²SCAN and HSE06 on the channel's crystal in our DFT code (4 atoms): 11 s on 16 vCPUs (Intel Xeon).", "melt, quench and vibrations of the glass with PET-MAD, 6 runs (109 atoms): 2,332 to 2,613 s each on 4 vCPUs (AMD EPYC).", "r²SCAN relaxation of the glass in our DFT code, 6 runs (109 atoms): 186 to 731 s each on 16 vCPUs (AMD EPYC, Intel Xeon).", "levels of the glass in our DFT code, once with HSE06 and twice with dielectric-dependent PBE0, 6 runs (109 atoms): 435 to 658 s each on 16 vCPUs (Intel Xeon).", "melt and quench of the insulator on the channel with PET-MAD, 10 runs (286 atoms): 554 to 1,786 s each on 16 vCPUs (AMD EPYC, Intel Xeon).", "r²SCAN relaxation of the stack in our DFT code, 10 runs (376 atoms): 370 to 1,316 s each on 16 vCPUs (AMD EPYC, Intel Xeon)."]}